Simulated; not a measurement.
{"formula": "Na2In2SiS6", "space_group": "Cc", "property": "the band gap in LAK, TASK, mTASK or HLE17, semilocal stand-ins for a hybrid", "method": {"name": "a meta-GGA made for gaps, starting from the crystal as relaxed in r²SCAN", "program": "VASP 6.6.1", "settings": {"functional": "HLE17"}, "run_in": "HLE17", "in_general": "Each meta-GGA is self-consistent on the ground state's structure and magnetic order, without spin–orbit coupling. Against measured gaps, our mean signed errors for s–p semiconductors and for insulators over 4.5 eV were: TASK +0.1 and −0.5 eV, mTASK +0.4 and +0.5, LAK −0.2 and −2.4, HLE17 −0.3 and −1.7, and r²SCAN −0.6 and −2.5. All were low for oxides with empty d shells, and TASK averaged −0.7 in oxides and fluorides. VASP gives the levels, and our own scripts find the band edges. Any check in GPAW calls Libxc through a wrapper of our own for LAK and HLE17, and makes some of its PAW files afresh.", "caveats": ["HLE17's authors scaled its exchange and correlation empirically, partly to match semiconductors' measured band gaps, and this crystal may have been among those used."]}, "structure": {"cell": {"a": 12.023, "b": 7.901, "c": 12.318, "beta": 108.26}, "sites": [["Na", "4a", 0, 0.0718, 0], ["Na", "4a", 0.2199, 0.2915, 0.6811], ["In", "4a", 0.0433, 0.4116, 0.3175], ["In", "4a", 0.3606, 0.0524, 0.0157], ["Si", "4a", 0.2978, 0.2176, 0.2592], ["S", "4a", 0.0235, 0.279, 0.4901], ["S", "4a", 0.2235, 0.0071, 0.3188], ["S", "4a", 0.2243, 0.2354, 0.079], ["S", "4a", 0.256, 0.4432, 0.3359], ["S", "4a", 0.421, 0.2045, 0.6333], ["S", "4a", 0.4841, 0.2181, 0.3083]], "relaxed_in": "r²SCAN", "starting_structure": "a measured one from the Crystallography Open Database"}, "values": {"band_gap_in_HLE17_in_eV": 3.01, "excess_of_the_least_direct_gap_over_the_band_gap_in_HLE17_in_eV": 0}, "notes_on_the_results": {"notes": ["Band gap in HLE17, by VASP, on the structure that r²SCAN gave: 3.01 eV, direct, at Γ.", "Band gap in r²SCAN itself, by our DFT code in the ground state: 2.85 eV, direct, at Γ."]}, "run_times": {"this_calculation": ["VASP, HLE17 ground state and band-edge search (22 atoms, 24 k-points): 26 min on 16 vCPUs (AMD EPYC)."]}}